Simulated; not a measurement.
{"material": "amorphous Ti₇₄Ta₁₉Ba₇ oxide", "nominal_atomic_percent": {"Ba": 2.31, "O": 66.94, "Ta": 6.28, "Ti": 24.46}, "how_its_cells_were_made": "The learned potential PET-MAD-S 1.6 cooled 6 melts of about 98 atoms (starting temperature 3000 to 3400 K) at 67 to 76 K/ps, with its pressure corrected to DFT's, to 45% of their starting temperature, and then to 300 K in a few ps. VASP, in r²SCAN+rVV10 without spin, then relaxed each glass's atoms and volume at 0 K. Springs kept the hot anions from pairing. So fast a quench leaves more disorder than a real glass has, and the composition may really crystallise or unmix.", "cell": "Number 6 of 6. One cell's values scatter about the glass's.", "atoms_in_the_cell": {"Ba": 2, "O": 65, "Ta": 6, "Ti": 24}, "structure": {"method": "A learned potential's quench, last relaxed in r²SCAN+rVV10 by our DFT code.", "cubic_cell_side_angstrom": 10.516, "positions_angstrom": {"Ba": [[2.15, 10.26, 9.97], [2.38, 5.14, 3.88]], "O": [[9.48, 3.83, 7.49], [6.45, 0.32, 1.56], [3.47, 7.52, 2.97], [3.58, 1.5, 1.4], [7.02, 8.97, 7.1], [6.69, 3.26, 6.94], [1.44, 3.22, 6.09], [1.52, 9.14, 7.46], [9.51, 9.1, 8.66], [7.74, 0.68, 7.77], [3.22, 2.06, 4.2], [9.99, 0.9, 6.93], [9.36, 3.4, 1.52], [6.49, 8.31, 2.15], [0.33, 5.79, 5.8], [2.05, 1.12, 7.63], [3.11, 2.63, 9.57], [0.78, 0.84, 4.33], [0.61, 8.14, 0.21], [0.8, 8.6, 3.3], [5.29, 0.06, 3.91], [9.17, 7.71, 6.55], [7.7, 4.41, 3.07], [5.87, 2.71, 4.04], [6.75, 9.32, 9.77], [2.19, 7.52, 5.54], [2.79, 10.02, 5.51], [7.66, 5.57, 5.61], [6.98, 7.81, 4.91], [10.49, 9.36, 5.61], [4.29, 9.74, 8.21], [4.72, 8.42, 5.67], [4.19, 2.7, 6.67], [8.67, 6.66, 2.91], [7.4, 5.3, 0.44], [0.25, 6.08, 1.91], [8.19, 10.17, 5.03], [9.03, 9.28, 2.47], [8.83, 0.34, 0.35], [5.74, 5.92, 2.8], [8.77, 2.72, 5.41], [8.23, 2.86, 9.28], [5.85, 6.25, 7.58], [1.63, 3.03, 2.0], [5.19, 6.82, 0.03], [0.78, 0.53, 1.66], [10.34, 3.96, 3.93], [4.29, 9.2, 1.01], [0.61, 6.78, 8.3], [9.11, 1.3, 2.97], [9.85, 5.32, 10.18], [3.21, 7.25, 8.3], [4.8, 5.0, 5.21], [2.58, 5.16, 0.02], [3.43, 4.8, 7.72], [0.25, 2.23, 10.05], [5.73, 1.36, 9.32], [8.74, 7.66, 0.57], [6.3, 2.95, 1.23], [2.93, 10.2, 2.94], [4.06, 4.13, 2.04], [8.02, 6.73, 8.66], [1.2, 4.17, 8.5], [5.69, 4.31, 9.18], [5.65, 0.47, 6.31]], "Ta": [[5.2, 4.53, 6.88], [8.99, 5.27, 1.5], [3.36, 8.62, 7.0], [8.91, 9.79, 6.95], [7.59, 9.51, 0.94], [2.59, 2.9, 7.77]], "Ti": [[10.04, 3.73, 9.31], [2.52, 8.7, 3.95], [8.22, 2.42, 7.22], [10.39, 4.03, 5.83], [10.35, 7.85, 1.83], [2.06, 1.37, 2.92], [6.14, 9.54, 5.23], [0.53, 7.48, 6.52], [2.24, 5.79, 8.91], [7.44, 6.99, 6.73], [4.96, 7.51, 1.71], [6.44, 6.01, 9.54], [4.65, 0.13, 2.01], [6.06, 10.35, 8.37], [4.79, 1.65, 5.02], [1.2, 0.28, 6.18], [9.94, 1.55, 1.08], [2.93, 3.41, 0.8], [6.52, 2.86, 9.95], [9.71, 10.2, 3.89], [5.78, 3.94, 2.64], [7.21, 6.32, 3.9], [8.86, 3.01, 3.61], [9.72, 7.49, 9.46]]}}, "density": {"method": "The volume that VASP's r²SCAN+rVV10 gave after the learned potential's quench.", "known_error": "It was 4% from the measured density (root mean square) in 45 oxide glasses and dense films.", "g_per_cm3": 5.07}, "thermal_conductivity": {"method": "Calculated by the harmonic theory of Allen and Feldman, in r²SCAN+rVV10 without spin, by our plane-wave PAW DFT code. That relaxed the cell's atoms again at its volume, to 0.003 eV/Å, and found its force constants by perturbation theory, at 500 eV and Γ. They were interpolated to 4×4×4 wavevectors, with the long-ranged forces of the Born charges. A mode's diffusivity sums its couplings to the others by the heat flux, and we gave that sum's delta function a Gaussian's standard deviation of 1.2 meV, which is four spacings of the lower half of the modes. The modes have Bose–Einstein statistics, and the structure is frozen at every temperature. Anharmonicity, the long free paths of sound waves, any electrons' heat and a film's interfaces are left out.", "known_error": "It usually reads low, and it failed its check on films. For about 55 bulk oxide glasses at room temperature, it gave a median 0.8 of the measured value, and 0.65 to 1.1 for eight in ten. About a quarter of those were measured as diffusivities, which we multiplied by our own heat capacities. For 19 oxide and nitride films the median was 0.8 too, but that range was 0.5 to 1.6, and it predicted the changes between one laboratory's films no better than assuming none. In–Zn and In–Ga–Zn oxides read 0.45 to 0.75, and no oxide of Hf or Zr could be checked. Other temperatures are nearly unchecked, and the cold values can be much lower still, as Si₃N₄'s was at 100 K.", "at_300_k_w_per_m_k": 0.932, "along_x_y_and_z_at_300_k_w_per_m_k": [0.924, 0.91, 0.962], "by_temperature_w_per_m_k": {"100 K": 0.407, "150 K": 0.601, "200 K": 0.747, "250 K": 0.854, "300 K": 0.932, "400 K": 1.03, "500 K": 1.09, "600 K": 1.13}}, "dielectric_response": {"method": "Perturbation theory in r²SCAN+rVV10 by our DFT code, on a shifted 2×2×2 mesh, with the ions' part from the harmonic modes at Γ. One soft mode can dominate that part in a cell.", "known_error": "These weren't themselves checked against measurements. In 356 oxide cells both constants were a median 2% above those of a method in VASP, whose static constant erred by about 25% against measured oxides. That one was 1.6 to 1.8 times too high for five of nine films with much La or Zr, and only 0.4 to 0.6 of the four highest measured constants, those of Nb₂O₅, SrTa₂O₆, LaLuO₃ and a bismuth borate.", "electronic_dielectric_constant": 5.18, "static_dielectric_constant": 25.5, "mean_born_charges_e": {"Ba": 2.99, "O": -2.61, "Ta": 6.41, "Ti": 5.22}}, "run_times": ["r²SCAN+rVV10 relaxation, perturbation theory with a field and Allen–Feldman sums in our DFT code (97 atoms): 549 s on 16 vCPUs (Intel Xeon)."]}